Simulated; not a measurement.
{"material": "amorphous Si₉₂B₈ oxynitride with 89% N", "family": "silicate glasses and oxynitrides", "design": {"base": "Si", "second": "B", "second_percent": 8, "third": null, "third_percent": 0, "fourth": null, "fourth_percent": 0, "nitrogen": 89}, "nominal_atomic_percent": {"B": 3.4, "N": 51.23, "O": 6.33, "Si": 39.04}, "method": "One cell of this glass, which learned potentials quenched from the melt and DFT then relaxed. One cell's values scatter about the glass's. Springs kept the hot anions from pairing. So fast a quench leaves more disorder than a real glass has, and the composition may really crystallise or unmix. VASP then calculated the cells in r²SCAN+rVV10 at one k-point, without spin. A cell counts as relaxed if no force is over 0.15 eV/Å. A learned potential proposes how the ions follow a strain or a field, and directions in which it slides are pinned. That can leave one cell's modulus a fifth too high. The moduli are Voigt's averages, an upper bound. Neighbours are counted within 1.32 times the cation's usual distance to its three nearest anions, and their means are over the cations. The mean bond length averages each kind of bond's median. The formation energy is from the elements' crystals and molecules, whose runs had their own cutoff and k-meshes, with no correction. The electrons' responses are plain r²SCAN's. The spectrum is of independent electrons on a finer mesh, with the empty bands raised by HSE06's shift. Tauc's line is fitted where α is 30,000 to 200,000 per cm, and no gap is given where it ends well below the cells' lowest transitions. The index is at 633 nm, from ε∞ in a finite field, with that spectrum's dispersion.", "check_against_measurements": {"summary": "Against measurements on dense films and bulk glasses of oxides and oxynitrides, this method's mean error, and its root-mean-square error in a change, were: density 1% low and 5% (45 cases); Young's modulus 18% low and 21% (29 cases); index 1% high and 3% (34 cases); dielectric constant κ 3% low and 37% (76 cases); Tauc gap 13% low and 23% (31 cases, and 1 with no value). Over amorphous materials of all sorts, they were 1% high and 2% for 50 bond lengths, and 1% high and 13% for 53 coordination numbers. No formation energy or thermal conductivity was compared.", "properties": {"density": {"bar": "met", "least_change_taken_as_resolved": "12%"}, "Young's modulus": {"bar": "missed, with an error in a change of 21% (23% among films), against a bar of 11% and 64% for predicting no change", "least_change_taken_as_resolved": "26%"}, "refractive index": {"bar": "missed, with an error in a change of 4.1% among films, against a bar of 3.5% and 19% for predicting no change", "least_change_taken_as_resolved": "7%"}, "dielectric constant κ": {"bar": "missed, with an error in a change of 37% (45% among films), against a bar of 15% and 90% for predicting no change", "least_change_taken_as_resolved": "45%"}, "Tauc gap": {"bar": "missed, with an error in a change of 23%, against a bar of 9% and 39% for predicting no change", "least_change_taken_as_resolved": "26%"}, "mean bond length": {"bar": "missed, with an error in a change of 2.7% among films, against a bar of 2% and 22% for predicting no change", "least_change_taken_as_resolved": "4%"}, "mean coordination number": {"bar": "missed, with an error in a change of 13% (15% among films), against a bar of 10% and 69% for predicting no change", "least_change_taken_as_resolved": "17%"}}}, "caution": "Some of these results are doubtful; see the notes after them.", "atoms_in_the_cell": {"B": 3, "N": 49, "O": 7, "Si": 38}, "density_g_per_cm3": 3.053, "youngs_modulus_gpa": 254.386, "mean_coordination": 3.976, "mean_bond_length_angstrom": 1.711, "formation_energy_ev_per_atom": -1.276, "static_dielectric_constant": 8.178, "refractive_index": 2.011, "tauc_gap_ev": 4.074, "bulk_modulus_gpa": 174.547, "shear_modulus_gpa": 101.18, "electronic_dielectric_constant": 3.934, "hse06_gap_between_levels_at_gamma_ev": 4.292, "failures": [], "structure_from_the_learned_potential": {"cubic_cell_side_angstrom": 10.113, "positions_angstrom": {"B": [[6.486, 7.965, 7.21], [0.504, 9.431, 4.924], [1.748, 1.085, 9.365]], "N": [[4.379, 5.875, 8.81], [3.309, 7.777, 7.007], [3.727, 9.124, 4.681], [1.904, 4.618, 9.726], [7.75, 3.666, 6.777], [3.325, 1.077, 9.709], [2.274, 4.855, 7.299], [0.9, 1.681, 0.465], [7.184, 9.191, 7.366], [0.975, 6.476, 5.749], [2.745, 2.992, 1.909], [5.981, 6.58, 0.823], [6.874, 6.851, 8.145], [2.45, 3.851, 4.715], [2.638, 1.477, 5.13], [2.743, 0.037, 1.943], [1.334, 9.336, 6.165], [4.967, 2.43, 3.669], [6.054, 5.098, 5.155], [3.471, 6.337, 4.747], [7.28, 0.655, 2.913], [8.313, 0.418, 10.034], [1.547, 7.105, 8.548], [8.137, 2.534, 4.081], [8.436, 2.634, 1.314], [9.433, 5.445, 8.203], [7.296, 4.546, 2.167], [6.601, 0.949, 5.625], [9.368, 2.809, 8.799], [7.031, 4.412, 9.436], [9.229, 9.956, 4.838], [4.658, 4.99, 2.513], [1.179, 9.007, 3.682], [5.46, 2.698, 0.897], [0.427, 7.652, 1.055], [8.382, 6.824, 5.88], [0.112, 2.695, 5.992], [10.111, 4.583, 1.635], [9.28, 8.189, 8.586], [1.51, 9.625, 9.495], [4.909, 2.83, 6.316], [9.314, 4.671, 4.305], [3.832, 8.268, 9.977], [2.06, 5.72, 2.249], [0.546, 1.806, 3.279], [5.816, 7.691, 5.947], [6.059, 9.333, 0.985], [9.629, 7.006, 3.247], [9.032, 0.626, 7.388]], "O": [[3.854, 7.73, 2.474], [5.839, 1.436, 8.485], [1.486, 1.604, 8.071], [9.221, 9.786, 2.161], [6.644, 6.907, 3.464], [4.114, 0.284, 6.946], [4.191, 3.292, 8.765]], "Si": [[2.974, 9.703, 0.249], [2.324, 5.314, 5.624], [1.735, 1.547, 1.951], [7.436, 10.081, 1.38], [2.926, 10.106, 5.863], [9.349, 1.873, 0.133], [4.45, 3.262, 2.215], [0.425, 6.189, 2.026], [1.599, 7.756, 6.769], [4.19, 7.694, 5.54], [5.424, 1.247, 6.909], [4.701, 2.005, 9.576], [1.024, 5.375, 8.438], [9.631, 6.285, 4.808], [8.811, 3.461, 5.385], [6.214, 5.775, 2.348], [3.814, 2.737, 4.961], [7.016, 3.485, 0.839], [6.172, 3.943, 6.217], [8.382, 9.675, 8.554], [0.008, 8.482, 2.522], [1.705, 4.271, 1.295], [3.479, 6.09, 3.035], [8.025, 0.074, 6.131], [8.356, 4.071, 8.367], [6.525, 1.682, 4.007], [3.289, 4.551, 8.659], [0.594, 8.235, 9.558], [0.006, 1.909, 7.517], [2.878, 9.043, 3.221], [3.41, 7.291, 8.649], [6.792, 6.576, 5.092], [5.119, 8.038, 0.979], [1.301, 2.485, 4.753], [8.821, 3.873, 2.649], [6.072, 5.895, 9.34], [8.558, 6.862, 7.69], [8.979, 0.954, 3.456]]}}, "structure_relaxed_by_dft": {"cubic_cell_side_angstrom": 10.106, "positions_angstrom": {"B": [[6.476, 7.962, 7.212], [0.491, 9.427, 4.923], [1.762, 1.087, 9.356]], "N": [[4.382, 5.864, 8.802], [3.304, 7.775, 7.006], [3.711, 9.13, 4.682], [1.905, 4.598, 9.708], [7.738, 3.661, 6.767], [3.336, 1.071, 9.703], [2.283, 4.86, 7.288], [0.904, 1.679, 0.462], [7.177, 9.184, 7.365], [0.975, 6.477, 5.746], [2.745, 2.989, 1.912], [5.991, 6.572, 0.82], [6.875, 6.841, 8.135], [2.438, 3.858, 4.712], [2.626, 1.48, 5.119], [2.747, 0.044, 1.949], [1.32, 9.331, 6.162], [4.957, 2.43, 3.669], [6.05, 5.091, 5.138], [3.473, 6.342, 4.736], [7.264, 0.665, 2.901], [8.309, 0.416, 10.026], [1.546, 7.098, 8.547], [8.125, 2.534, 4.085], [8.438, 2.627, 1.321], [9.43, 5.435, 8.183], [7.293, 4.538, 2.173], [6.582, 0.948, 5.62], [9.361, 2.797, 8.789], [7.032, 4.402, 9.43], [9.203, 9.947, 4.831], [4.656, 4.987, 2.5], [1.165, 9.006, 3.677], [5.461, 2.689, 0.9], [0.414, 7.645, 1.053], [8.378, 6.822, 5.867], [0.112, 2.691, 5.989], [0.009, 4.57, 1.657], [9.282, 8.184, 8.578], [1.514, 9.618, 9.496], [4.895, 2.833, 6.313], [9.317, 4.665, 4.306], [3.822, 8.247, 9.982], [2.072, 5.729, 2.226], [0.533, 1.806, 3.275], [5.81, 7.69, 5.947], [6.048, 9.332, 0.967], [9.628, 6.999, 3.245], [9.033, 0.619, 7.377]], "O": [[3.877, 7.731, 2.48], [5.844, 1.429, 8.475], [1.497, 1.602, 8.058], [9.196, 9.771, 2.165], [6.635, 6.91, 3.459], [4.1, 0.285, 6.944], [4.203, 3.289, 8.761]], "Si": [[2.982, 9.693, 0.257], [2.327, 5.324, 5.615], [1.733, 1.547, 1.95], [7.429, 10.074, 1.377], [2.903, 10.105, 5.867], [9.345, 1.867, 0.135], [4.449, 3.262, 2.216], [0.428, 6.182, 2.026], [1.592, 7.757, 6.779], [4.186, 7.704, 5.536], [5.409, 1.249, 6.899], [4.711, 1.999, 9.571], [1.026, 5.368, 8.429], [9.629, 6.28, 4.805], [8.803, 3.459, 5.386], [6.214, 5.771, 2.344], [3.804, 2.741, 4.96], [7.017, 3.48, 0.84], [6.158, 3.946, 6.215], [8.376, 9.669, 8.547], [0.002, 8.474, 2.519], [1.711, 4.265, 1.291], [3.482, 6.09, 3.027], [8.008, 0.079, 6.126], [8.352, 4.06, 8.355], [6.513, 1.684, 4.007], [3.292, 4.54, 8.644], [0.598, 8.227, 9.553], [0.014, 1.903, 7.508], [2.87, 9.045, 3.224], [3.411, 7.281, 8.644], [6.782, 6.579, 5.089], [5.12, 8.024, 0.98], [1.292, 2.491, 4.744], [8.815, 3.864, 2.659], [6.075, 5.888, 9.327], [8.559, 6.863, 7.676], [8.961, 0.953, 3.456]]}}, "notes_on_the_results": {"known_limit": "Over the 6 cells of amorphous Si₉₂B₈ oxynitride with 89% N, 2 of the 20 B atoms have only two neighbours. The learned potential's fast quench often leaves such atoms, so boron's coordination here, and the properties that depend on it, needn't be a real glass's."}, "run_times": ["melt and quench on the learned potential PET-MAD-S 1.6 (with VASP's single points, to correct its pressure), 6 runs (97 to 101 atoms): 5,475 to 8,568 s each on 4 vCPUs (AMD EPYC).", "r²SCAN+rVV10 relaxation in VASP, 6 runs (97 to 101 atoms): 174 to 308 s each on 16 vCPUs (AMD EPYC, Intel Xeon).", "r²SCAN response to a field in VASP, 4 runs (97 to 101 atoms): 347 to 1,244 s each on 16 vCPUs (AMD EPYC, Intel Xeon).", "r²SCAN+rVV10 force constants in VASP, 4 runs (97 to 101 atoms): 292 to 505 s each on 16 vCPUs (AMD EPYC, Intel Xeon).", "r²SCAN+rVV10 elastic constants in VASP, 6 runs (97 to 101 atoms): 478 to 1,471 s each on 16 vCPUs (AMD EPYC, Intel Xeon).", "HSE06 levels in VASP, 4 runs (97 to 101 atoms): 94 to 135 s each on 16 vCPUs (AMD EPYC, Intel Xeon).", "r²SCAN optical spectrum in VASP, 4 runs (97 to 101 atoms): 189 to 617 s each on 16 vCPUs (AMD EPYC)."]}